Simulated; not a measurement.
{"formula": "MnO2", "space_group": "Fd-3m", "property": "magnetic ground state among collinear orders", "method": {"name": "r²SCAN+U (U = 1.7 eV on Mn)", "program": "dft", "known_error": "On oxides and halides with a U in our tests, it told rightly whether a magnet has a net moment or is an antiferromagnet in 158 of 184, missed measured ordered moments by 0.3 μB on average, and gave an order to 10 of 11 that really have none. Its competing phases and elements may have used any of our builds. Put on one zero, their energies agreed within 0.13 meV per atom in nine of ten, but about one magnetic run in fifty ended in another state."}, "notes": ["The moments are spins alone, and a site's is that within a sphere whose radius is about 0.4 of its atom's shortest bond.", "In our tests on oxides, the gap in r²SCAN with a U missed measured ones by 0.5 eV on average, and was about as often too wide as too narrow."], "caution": "Some of these results are doubtful; see the notes after them.", "structure": {"origin_choice": 2, "cell": {"a": 8.07}, "sites": [["Mn", "16c", 0, 0, 0], ["O", "32e", 0.2356, 0.2356, 0.2356]], "relaxed_in": "r²SCAN+U (U = 1.7 eV on Mn)", "starting_structure": "a calculated one from the Materials Project"}, "values": {"magnetic_order": "ferromagnetic", "kind_of_order_is_decided_in_this_method": true, "net_moment_μB_per_formula_unit": 3.0, "magnetisation_T": 1.06, "site_moments_μB": {"Mn": 2.7, "O": -0.04}, "list_of_orders": [{"order": "parallel spins", "energy_meV_per_magnetic_atom": 0}, {"order": "spins opposed in 1/4 of the Mn–Mn pairs at 2.85 Å and half at 4.94 Å", "energy_meV_per_magnetic_atom": 5.0}, {"order": "spins opposed in 1/3 of the Mn–Mn pairs at 2.85 Å and 2/3 at 4.94 Å", "energy_meV_per_magnetic_atom": 6.3}, {"order": "spins opposed in 2/3 of the Mn–Mn pairs at 2.85 Å and 1/3 at 4.94 Å", "energy_meV_per_magnetic_atom": 14.4}]}, "measured": ["Measured on MnO2 (rutile, P42/mnm): ordered moment 2.34 μB (for Mn, neutron scattering)."], "ground_state": {"method": "r²SCAN+U", "program": "dft", "energy_above_hull_meV_per_atom": 67}, "notes_on_the_results": {"notes": ["By their coarse meshes of k-points, the list's energies can be several meV off.", "The crystal lies 67 meV per atom above another structure of this formula, a measured one (COD 1514234) in space group P4_2/mnm.", "This is the lowest state found from seven collinear starts. The list's distances and energies, per Mn, are from rougher runs with fewer k-points, on the structure relaxed from parallel spins. With the two compared states relaxed and with the full k-points, the best other state lies 4.6 meV per Mn higher. The gap depends on the magnetic order: on the k-points of the final runs in r²SCAN+U, an order with opposed spins at +4.6 meV per Mn has a gap about 0.4 eV wider than the given order's. The list leaves out further states, from +16.9 up."]}}